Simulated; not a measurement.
{"material": "amorphous SiO₂/largely crystalline HfO₂ with an oxide layer of 50% Dy and 50% Sm", "family": "dipole layers between amorphous silica and largely crystalline hafnia", "design": {"dopant": "Dy", "codopant": "Sm", "share": 50}, "added_cations_1e14_per_cm2": {"Dy": 3.63, "Sm": 3.63}, "method": "Learned potentials made this structure. NEP89 quenched the two films, and PET-MAD relaxed them, and then, with every mass set to 25 u, melted the middle of the stack at 5000 K, held it at 3200 K for 4.5 ps, cooled it to 1400 K in 9 ps and then to 100 K, and relaxed it. r²SCAN in our DFT code at 500 eV (PAW, Γ point, dipole correction) then relaxed it for up to 12 steps, towards 0.12 eV/Å. Atoms tagged 0 stayed where the potentials put them, and those tagged 2 moved as one body. The undoped stacks' and crystalline oxides' values were calculated beforehand in our DFT code, with the same PAW files. A threshold shift is the vacuum step of a blank, which is the same stack with a layer of HfO₂, less this stack's. The learned potential is poor for open 4f shells, so it melted Y in place of Dy, and only the DFT relaxation tells the two apart. There Dy is trivalent, with its 4f electrons held in the core, so their levels are left out of the gap. The learned potential is poor for open 4f shells, so it melted Y in place of Sm, and only the DFT relaxation tells the two apart. There Sm is trivalent, with its 4f electrons held in the core, so their levels are left out of the gap.", "check_against_measurements": "This method missed its check: for six elements, differences between mean shifts were 0.32 V off, where 0.25 was allowed and predicting no change gives 0.44. That supports a large change's direction, and not its size. The other quantities are unchecked. Measured with Dy alone, in other stacks: about −0.25 V from a 1 nm cap, of which an unknown share reached the interface (Van Elshocht et al., Journal of Vacuum Science and Technology B 27, 209, 2009). No measured shift was compared for Sm.", "limits": "There is no silicon channel, gate metal or fixed charge, and the layer was put at the interface by hand. The potentials have no explicit long-range electrostatics. PET-MAD's energies favour large dipoles more than r²SCAN's do, so it probably exaggerates differences between layers. The slab's free faces can set its gap. The melt's height is fixed by an assumed volume for each oxide, which the added thickness mostly repeats.", "note": "This is one small glass. Its step scatters from glass to glass by 0.6 to 1.2 V, depending on the layer, so only the mean of many is a prediction. A state's shares are as our DFT code divides it among the atoms, and another division would give other shares.", "caution": "Some of these results are doubtful; see the notes after them.", "zero_of_the_shifts": "The blank only adds HfO₂ to HfO₂, which should shift nothing, yet its vacuum step lies 0.26 ± 0.05 V from that of the stack with no layer, for an unknown cause. So the zero of these shifts is unsure by about that much, and those from the blank were mostly more negative than the measured ones.", "threshold_shift_of_all_cells_V": {"mean": -0.524, "standard_error": 0.077, "cells": 128, "mean_from_the_stack_with_no_layer": -0.259}, "r2SCAN": {"vacuum_step_hafnia_less_silica_eV": -1.237, "slab_gap_eV": 3.997, "highest_filled_state_shares": {"O": 0.94, "Si": 0.02, "Hf": 0.01, "Dy": 0.0, "Sm": 0.03}, "lowest_empty_state_shares": {"O": 0.4, "Si": 0.0, "Hf": 0.58, "Dy": 0.0, "Sm": 0.02}, "threshold_shift_V": -0.407, "largest_force_left_eV_per_angstrom": 0.384, "dopants": {"Dy": {"effective_coordination_number": 4.72, "oxygen_bond_angstrom": 2.237, "share_of_its_oxygens_on_Si": 0.65, "share_of_its_oxygens_on_Hf": 0.41}, "Sm": {"effective_coordination_number": 5.41, "oxygen_bond_angstrom": 2.355, "share_of_its_oxygens_on_Si": 0.36, "share_of_its_oxygens_on_Hf": 0.73}}, "Si_O_Si_bridges": 39, "oxygens_on_one_Si": 18, "O_O_bonds": 0}, "structure_from_the_learned_potentials": {"cell_angstrom": [10.5, 10.5, 29.0], "elements": "O O O O O O Si Si Si O O O Si O Si Si Si Si O O O O O Si O O O Si O O Si O O O Si O O O Si O O Si O O O O O Si Si O Si O O O O O Si O O Si O Si O Si Si Si O O Si O O O O Hf Hf O Hf Hf O O Hf O O O Hf O O O O O O O Hf O Hf O O O O O Hf Hf O O O Hf Hf Hf O Hf O Hf O O O Hf O Hf O O O O O Hf O O O O O Hf O O Hf O Hf O O O Hf O O Hf Hf O O O Dy Sm O Sm Sm O O O O O O O Sm Dy O Dy O Dy", "tags": "11001100000011010001100001110101101101101100000100001011100001010101011112222112122221212122212121222122211211112112121221211112221211111111221211111111111111111111", "positions_angstrom": [[1.607, 3.718, 15.066], [3.408, 5.818, 10.73], [2.245, 6.961, 5.824], [9.739, 0.756, 5.037], [8.99, 0.402, 10.746], [7.8, 8.415, 11.014], [4.377, 3.445, 6.605], [8.325, 4.834, 6.385], [2.793, 5.748, 6.752], [3.972, 4.904, 5.973], [1.731, 2.239, 8.675], [9.006, 8.667, 5.365], [8.026, 9.75, 14.378], [5.177, 6.897, 12.477], [6.05, 4.673, 8.613], [9.825, 1.374, 15.98], [5.438, 9.182, 6.441], [8.047, 7.608, 6.162], [8.058, 1.578, 6.808], [1.27, 1.079, 10.796], [4.053, 8.053, 10.353], [2.16, 9.079, 7.574], [0.265, 2.458, 6.614], [9.608, 6.411, 8.396], [4.755, 3.789, 8.165], [6.814, 4.072, 9.909], [5.389, 2.427, 12.411], [7.706, 9.942, 11.285], [3.973, 8.956, 5.766], [8.628, 0.495, 15.336], [6.451, 1.424, 6.686], [9.202, 4.886, 14.848], [0.624, 1.32, 14.941], [10.213, 9.863, 7.244], [2.037, 2.145, 14.882], [3.177, 2.775, 11.006], [1.187, 9.284, 5.167], [5.616, 6.171, 9.199], [0.126, 10.433, 10.906], [9.506, 5.06, 7.498], [9.175, 6.078, 9.883], [3.871, 2.884, 12.507], [5.422, 9.258, 8.084], [1.712, 4.614, 7.224], [3.032, 2.526, 6.491], [6.487, 8.022, 6.035], [5.645, 2.652, 5.973], [4.053, 6.655, 9.47], [9.346, 2.083, 5.948], [3.34, 6.514, 8.065], [2.411, 8.58, 6.038], [6.914, 4.845, 7.232], [9.176, 8.652, 14.299], [8.411, 7.38, 7.771], [0.47, 9.438, 9.682], [6.369, 0.101, 10.444], [2.544, 1.662, 9.989], [0.404, 7.352, 8.168], [8.251, 6.157, 5.448], [1.647, 2.975, 7.246], [6.047, 0.08, 5.882], [3.768, 7.131, 11.753], [5.942, 1.275, 8.218], [8.921, 4.768, 13.23], [10.173, 9.781, 5.623], [5.302, 0.085, 9.133], [8.738, 3.546, 5.464], [3.794, 0.609, 9.581], [0.667, 8.96, 8.188], [10.259, 5.418, 12.594], [2.499, 7.339, 12.724], [0.327, 9.735, 12.291], [7.087, 5.807, 19.411], [2.071, 4.332, 22.431], [9.068, 4.326, 22.437], [0.319, 0.19, 22.139], [0.324, 6.915, 23.532], [7.85, 7.537, 19.906], [5.451, 9.362, 20.279], [7.322, 5.441, 22.152], [2.004, 0.042, 17.35], [7.322, 0.192, 22.146], [5.574, 5.771, 23.963], [0.304, 2.912, 21.948], [3.82, 1.662, 23.532], [6.821, 3.508, 17.888], [2.069, 0.522, 23.949], [1.921, 6.998, 19.957], [5.568, 2.96, 23.916], [1.946, 9.269, 15.637], [2.079, 8.215, 23.895], [3.838, 8.164, 21.943], [0.316, 1.663, 23.531], [9.082, 9.324, 20.299], [3.829, 6.917, 23.531], [4.094, 7.052, 15.706], [9.075, 8.212, 23.909], [6.141, 3.672, 15.278], [2.075, 5.775, 23.955], [2.063, 2.962, 23.898], [5.575, 9.577, 22.427], [0.298, 4.792, 16.387], [9.071, 0.517, 23.957], [3.824, 0.192, 22.137], [5.579, 8.213, 23.907], [7.348, 3.274, 19.838], [6.711, 0.132, 19.137], [5.574, 4.326, 22.44], [0.965, 8.833, 17.944], [3.725, 2.756, 19.766], [8.621, 3.292, 12.652], [5.474, 5.277, 18.351], [5.566, 0.517, 23.954], [0.6, 3.716, 18.157], [2.091, 9.554, 20.345], [7.318, 1.663, 23.539], [9.208, 5.399, 17.367], [9.07, 9.576, 22.43], [1.194, 6.506, 15.161], [9.077, 5.77, 23.961], [3.828, 2.913, 21.95], [2.98, 1.538, 16.106], [3.826, 5.439, 22.147], [0.425, 8.472, 19.801], [5.958, 0.312, 17.353], [5.427, 4.166, 20.282], [1.481, 5.979, 17.627], [9.062, 2.96, 23.914], [7.316, 2.91, 21.954], [2.073, 9.581, 22.423], [5.516, 1.686, 19.69], [0.321, 5.438, 22.146], [3.655, 8.319, 19.803], [2.092, 4.092, 20.315], [0.718, 5.352, 19.409], [9.217, 4.004, 20.24], [4.144, 3.694, 18.009], [7.197, 8.642, 18.426], [2.383, 7.517, 16.577], [8.25, 1.51, 19.41], [0.318, 8.163, 21.946], [7.327, 6.917, 23.538], [7.814, 4.425, 16.323], [7.328, 8.161, 21.948], [6.681, 9.156, 15.038], [9.725, 6.804, 19.714], [5.432, 5.621, 14.272], [5.697, 8.445, 16.719], [2.361, 1.43, 18.974], [0.728, 8.545, 13.91], [0.06, 2.142, 19.448], [3.542, 9.159, 17.837], [2.887, 1.988, 13.509], [7.491, 5.587, 13.027], [7.595, 10.408, 12.86], [3.787, 4.391, 13.184], [9.299, 2.864, 16.309], [4.442, 6.899, 18.649], [1.727, 5.308, 13.334], [5.189, 2.255, 16.626], [0.062, 0.866, 17.4], [7.208, 2.43, 11.382], [6.398, 5.98, 16.603], [7.361, 6.388, 10.955]]}, "structure_after_r2SCAN": {"cell_angstrom": [10.5, 10.5, 29.0], "elements": "O O O O O O Si Si Si O O O Si O Si Si Si Si O O O O O Si O O O Si O O Si O O O Si O O O Si O O Si O O O O O Si Si O Si O O O O O Si O O Si O Si O Si Si Si O O Si O O O O Hf Hf O Hf Hf O O Hf O O O Hf O O O O O O O Hf O Hf O O O O O Hf Hf O O O Hf Hf Hf O Hf O Hf O O O Hf O Hf O O O O O Hf O O O O O Hf O O Hf O Hf O O O Hf O O Hf Hf O O O Dy Sm O Sm Sm O O O O O O O Sm Dy O Dy O Dy", "tags": "11001100000011010001100001110101101101101100000100001011100001010101011112222112122221212122212121222122211211112112121221211112221211111111221211111111111111111111", "positions_angstrom": [[1.851, 3.072, 14.678], [3.475, 5.606, 10.651], [2.245, 6.961, 5.824], [9.739, 0.756, 5.037], [8.979, 0.342, 10.638], [7.818, 8.325, 10.707], [4.377, 3.445, 6.605], [8.325, 4.834, 6.385], [2.793, 5.748, 6.752], [3.972, 4.904, 5.973], [1.731, 2.239, 8.675], [9.006, 8.667, 5.365], [7.995, 9.265, 14.071], [5.342, 6.52, 12.37], [6.05, 4.673, 8.613], [10.132, 0.679, 15.618], [5.438, 9.182, 6.441], [8.047, 7.608, 6.162], [8.058, 1.578, 6.808], [1.244, 1.022, 10.816], [4.07, 7.897, 10.437], [2.16, 9.079, 7.574], [0.265, 2.458, 6.614], [9.608, 6.411, 8.396], [4.755, 3.789, 8.165], [6.892, 4.087, 9.843], [5.632, 2.189, 11.954], [7.701, 9.812, 11.124], [3.973, 8.956, 5.766], [8.961, -0.266, 15.038], [6.451, 1.424, 6.686], [9.497, 4.175, 14.443], [0.909, 0.693, 14.559], [10.213, 9.863, 7.244], [2.324, 1.514, 14.541], [3.152, 2.692, 10.983], [1.187, 9.284, 5.167], [5.638, 6.163, 9.176], [0.104, 10.359, 10.916], [9.506, 5.06, 7.498], [9.216, 6.028, 9.877], [4.135, 2.52, 12.314], [5.422, 9.258, 8.084], [1.712, 4.614, 7.224], [3.032, 2.526, 6.491], [6.487, 8.022, 6.035], [5.645, 2.652, 5.973], [4.068, 6.574, 9.461], [9.346, 2.083, 5.948], [3.34, 6.514, 8.065], [2.411, 8.58, 6.038], [6.914, 4.845, 7.232], [8.822, 7.929, 13.782], [8.411, 7.38, 7.771], [0.511, 9.415, 9.68], [6.384, 0.019, 10.35], [2.508, 1.584, 9.963], [0.404, 7.352, 8.168], [8.251, 6.157, 5.448], [1.647, 2.975, 7.246], [6.047, 0.08, 5.882], [3.901, 6.86, 11.758], [5.942, 1.275, 8.218], [9.133, 4.551, 12.908], [10.173, 9.781, 5.623], [5.29, 0.067, 9.109], [8.738, 3.546, 5.464], [3.77, 0.557, 9.549], [0.667, 8.96, 8.188], [10.314, 5.566, 12.449], [2.612, 6.915, 12.694], [0.195, 9.567, 12.26], [7.409, 4.994, 19.028], [2.348, 3.528, 22.065], [9.345, 3.521, 22.071], [0.596, -0.614, 21.773], [0.601, 6.111, 23.166], [8.134, 6.739, 19.529], [5.71, 8.611, 19.928], [7.599, 4.637, 21.786], [2.258, -0.686, 16.94], [7.599, -0.612, 21.78], [5.85, 4.967, 23.597], [0.58, 2.108, 21.582], [4.097, 0.858, 23.166], [7.102, 2.742, 17.495], [2.346, -0.282, 23.583], [2.219, 6.245, 19.599], [5.845, 2.156, 23.55], [2.033, 8.585, 15.251], [2.356, 7.411, 23.529], [4.115, 7.36, 21.578], [0.592, 0.859, 23.165], [9.361, 8.55, 19.943], [4.106, 6.113, 23.165], [4.275, 6.367, 15.407], [9.352, 7.408, 23.543], [6.397, 2.963, 14.886], [2.352, 4.971, 23.589], [2.34, 2.158, 23.532], [5.851, 8.773, 22.061], [0.551, 4.108, 16.027], [9.348, -0.287, 23.591], [4.1, -0.612, 21.771], [5.856, 7.409, 23.541], [7.621, 2.53, 19.465], [7.024, -0.6, 18.87], [5.851, 3.522, 22.074], [1.202, 8.097, 17.583], [4.043, 1.972, 19.406], [9.062, 3.22, 12.01], [5.757, 4.523, 17.995], [5.842, -0.287, 23.589], [0.851, 3.013, 17.785], [2.34, 8.8, 19.987], [7.595, 0.859, 23.173], [9.421, 4.715, 16.938], [9.347, 8.772, 22.064], [1.332, 5.787, 14.83], [9.354, 4.966, 23.595], [4.105, 2.109, 21.584], [3.226, 0.851, 15.761], [4.103, 4.635, 21.781], [0.696, 7.711, 19.431], [6.19, -0.352, 17.154], [5.696, 3.433, 19.913], [1.726, 5.279, 17.279], [9.338, 2.156, 23.549], [7.593, 2.106, 21.588], [2.349, 8.777, 22.058], [5.864, 0.958, 19.479], [0.597, 4.634, 21.78], [3.919, 7.574, 19.444], [2.371, 3.28, 19.946], [1.03, 4.604, 19.06], [9.49, 3.245, 19.904], [4.46, 2.909, 17.642], [7.498, 7.904, 18.106], [2.498, 6.829, 16.142], [8.553, 0.778, 19.042], [0.595, 7.358, 21.58], [7.603, 6.113, 23.172], [8.077, 3.672, 15.922], [7.605, 7.357, 21.583], [6.585, 8.933, 14.756], [10.012, 6.033, 19.33], [5.634, 5.054, 14.111], [5.87, 7.802, 16.457], [2.722, 0.658, 18.59], [0.492, 7.838, 13.534], [0.38, 1.377, 19.164], [3.754, 8.403, 17.469], [3.314, 1.421, 13.243], [7.617, 5.183, 12.903], [7.624, 10.157, 12.701], [4.028, 3.949, 13.098], [9.551, 2.151, 15.921], [4.824, 6.178, 18.38], [1.869, 4.73, 12.835], [5.461, 1.51, 16.21], [0.358, 0.156, 17.017], [7.486, 2.318, 10.967], [6.624, 5.243, 16.244], [7.397, 6.305, 10.974]]}, "notes_on_the_results": {"known_limit": "Where our DFT code holds a lanthanide's 4f shell in the core, it uses pslibrary's PAW files with an added f projector. That projector was set by agreement with VASP, so a repeat in VASP isn't wholly independent. "}, "run_times": ["melt and quench of 2 cells with the learned potential PET-MAD, 64 runs (164 atoms): 3,714 to 6,602 s each on 4 vCPUs (AMD EPYC).", "r²SCAN relaxation in our DFT code, 128 runs (164 atoms): 125 to 1,239 s each on 16 vCPUs (AMD EPYC, Intel Xeon).", "HSE06 single point in our DFT code, 4 runs (164 atoms): 522 to 854 s each on 16 vCPUs (AMD EPYC, Intel Xeon)."]}